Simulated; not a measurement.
{"material": "amorphous Ge₃₁Sb₁₈Te₃₄Se₁₇", "family": "selector and phase-change alloys", "design": {"base": "Te", "second": "Sb", "second_percent": 18, "third": "Se", "third_percent": 17, "fourth": "Ge", "fourth_percent": 31}, "nominal_atomic_percent": {"Ge": 31.0, "Sb": 18.0, "Se": 17.0, "Te": 34.0}, "method": "One cell of this glass, which learned potentials quenched from the melt and DFT then relaxed. One cell's values scatter about the glass's. The melts were cooled under a load, which was chosen to bring six trial glasses near their measured densities. So fast a quench leaves more disorder than a real glass has, and the composition may really crystallise or unmix. The cells were relaxed in r²SCAN+rVV10 at one k-point, without spin, first by VASP and then more tightly by our DFT code, which moved this cell's atoms by up to 0.08 Å. The density, the neighbours, the spectrum and HSE06's levels are our DFT code's, of the cells as it left them. The moduli, the formation energy and any dielectric constant are VASP's, of the cells as VASP had left them. A cell counts as relaxed if no force is over 0.15 eV/Å. A learned potential proposes how the ions follow a strain or a field, and directions in which it slides are pinned. That can leave one cell's modulus a fifth too high. The moduli are Voigt's averages, an upper bound. Neighbours are counted within 0.4 Å of the sum of their covalent radii but not across four-membered rings, and their means are over the atoms. The mean bond length averages each kind of bond's median. The formation energy is from the elements' crystals and molecules, whose runs had their own cutoff and k-meshes, with no correction. The electrons' responses are plain r²SCAN's. The spectrum is our DFT code's, of independent electrons on a 2×2×2 mesh, with the empty bands raised by HSE06's shift. Tauc's line is fitted where α is 100,000 to 400,000 per cm. The index is at 1550 nm, from that spectrum alone. The index leaves out the defects' absorption, below the Tauc gap or under 0.25 eV in r²SCAN. A nearly gapless cell's index can be a fifth from the others'. In plain r²SCAN this cell's gap is 0.32 eV at Γ, but 0.13 eV on the spectrum's mesh, so a gap at Γ overstates its band gap.", "check_against_measurements": {"summary": "Against measurements on chalcogenide films and glasses, this method's mean error, and its root-mean-square error in a change, were: density 3% low and 4% (32 cases, and 1 with no value); Young's modulus 14% low and 20% (32 cases); index 7% high and 11% (18 cases); dielectric constant κ 4% high and 24% (8 cases, and 2 with no value); Tauc gap 22% low and 29% (27 cases). Over amorphous materials of all sorts, they were 1% high and 2% for 50 bond lengths, and 1% high and 13% for 53 coordination numbers. Between like materials the Tauc gap did no better than predicting no change. There were too few cases to judge dielectric constant κ. No formation energy or thermal conductivity was compared. The check didn't have our DFT code's relaxation, spectra and levels, so the errors with those are untested.", "properties": {"density": {"bar": "met", "least_change_taken_as_resolved": "10%"}, "Young's modulus": {"bar": "missed, with an error in a change of 20%, against a bar of 13% and 44% for predicting no change", "least_change_taken_as_resolved": "22%"}, "refractive index": {"bar": "missed, with an error in a change of 11%, against a bar of 3.5% and 22% for predicting no change", "least_change_taken_as_resolved": "13%"}, "mean bond length": {"bar": "missed, with an error in a change of 2.7% among films, against a bar of 2% and 22% for predicting no change", "least_change_taken_as_resolved": "4%"}, "mean coordination number": {"bar": "missed, with an error in a change of 13% (15% among films), against a bar of 10% and 69% for predicting no change", "least_change_taken_as_resolved": "17%"}}, "failed": {"Tauc gap, between like materials": "an error in a change of 29%, against a bar of 9% and 24% for predicting no change"}}, "atoms_in_the_cell": {"Ge": 31, "Sb": 18, "Se": 17, "Te": 34}, "density_g_per_cm3": 5.448, "youngs_modulus_gpa": null, "mean_coordination": 2.9, "mean_bond_length_angstrom": 2.719, "formation_energy_ev_per_atom": -0.005, "refractive_index": 4.435, "tauc_gap_ev": 0.507, "bulk_modulus_gpa": null, "shear_modulus_gpa": null, "hse06_gap_between_levels_at_gamma_ev": 0.444, "failures": ["It gave no response to a field. As VASP had left it, its gap in r²SCAN is under 0.25 eV, which is too narrow for a finite field."], "structure_from_the_learned_potential": {"cubic_cell_side_angstrom": 14.451, "positions_angstrom": {"Ge": [[7.94, 12.722, 1.351], [4.955, 10.368, 2.064], [3.849, 13.715, 9.441], [10.198, 11.901, 2.278], [0.726, 11.144, 12.529], [2.504, 4.201, 2.746], [13.454, 9.582, 1.11], [11.988, 13.106, 13.624], [11.251, 5.812, 3.446], [4.01, 5.822, 1.373], [5.754, 6.633, 7.557], [2.578, 11.129, 1.487], [3.492, 9.673, 9.688], [11.514, 7.902, 1.902], [10.052, 13.021, 4.577], [11.206, 12.827, 7.855], [4.951, 7.278, 12.893], [11.416, 5.186, 13.807], [10.066, 5.083, 9.718], [3.924, 12.61, 13.01], [6.287, 5.427, 9.757], [12.797, 8.24, 9.501], [14.387, 3.81, 2.527], [7.453, 7.273, 1.627], [8.869, 8.705, 9.131], [10.519, 14.256, 9.855], [13.388, 4.572, 8.765], [12.616, 2.512, 1.294], [5.336, 5.703, 5.178], [0.741, 9.72, 4.683], [9.417, 1.244, 1.979]], "Sb": [[3.282, 1.862, 3.949], [4.42, 11.219, 6.268], [7.622, 1.909, 13.96], [5.925, 12.773, 11.176], [7.286, 12.519, 8.427], [11.751, 9.7, 5.641], [1.258, 0.656, 0.081], [2.131, 6.483, 9.188], [6.079, 3.146, 5.796], [14.085, 0.989, 9.763], [6.211, 14.156, 2.913], [0.878, 4.478, 13.116], [9.2, 6.467, 5.114], [2.025, 3.051, 6.318], [9.458, 11.331, 6.52], [11.754, 9.707, 12.048], [14.226, 13.265, 5.579], [7.208, 2.776, 9.912]], "Se": [[10.83, 10.966, 14.21], [6.202, 2.066, 1.674], [8.486, 13.895, 13.765], [3.143, 10.373, 13.557], [13.97, 8.787, 13.234], [2.61, 3.042, 14.419], [8.554, 0.296, 8.359], [1.755, 8.477, 10.824], [2.521, 11.649, 8.846], [3.683, 8.106, 7.74], [7.783, 5.371, 3.24], [10.271, 7.31, 14.363], [10.808, 7.815, 8.049], [2.737, 6.799, 14.043], [4.336, 5.664, 11.102], [9.255, 3.365, 11.358], [11.672, 14.353, 5.891]], "Te": [[7.222, 8.764, 7.112], [13.245, 4.722, 4.693], [5.778, 9.947, 10.789], [1.347, 0.257, 7.605], [2.623, 5.73, 5.101], [1.126, 3.419, 9.933], [13.768, 5.823, 0.744], [13.281, 2.271, 13.188], [6.242, 5.304, 14.441], [4.986, 7.84, 2.943], [1.892, 13.955, 11.912], [1.299, 8.657, 2.274], [9.24, 10.941, 10.349], [8.267, 6.872, 10.945], [9.627, 9.293, 3.212], [5.538, 1.682, 11.947], [13.341, 11.175, 7.673], [8.441, 4.274, 6.964], [11.887, 0.135, 2.143], [2.369, 11.971, 4.481], [0.652, 0.934, 3.419], [5.125, 13.882, 6.868], [8.462, 0.675, 4.513], [3.797, 13.777, 0.907], [6.41, 11.103, 4.153], [6.731, 10.702, 0.195], [14.324, 12.249, 0.425], [4.31, 3.105, 8.006], [12.864, 12.125, 11.129], [13.099, 11.198, 3.628], [10.333, 3.898, 1.761], [12.421, 5.867, 11.008], [14.274, 7.03, 7.529], [11.731, 2.029, 8.692]]}}, "structure_relaxed_by_dft": {"cubic_cell_side_angstrom": 14.559, "positions_angstrom": {"Ge": [[7.956, 12.724, 1.427], [4.833, 10.537, 2.122], [3.899, 13.719, 9.458], [10.282, 11.916, 2.174], [0.642, 11.302, 12.547], [2.52, 4.371, 2.858], [13.474, 9.752, 1.014], [11.953, 13.171, 13.606], [11.322, 5.823, 3.505], [3.941, 5.917, 1.371], [5.894, 6.603, 7.703], [2.424, 11.312, 1.416], [3.6, 9.693, 9.814], [11.639, 7.973, 1.956], [10.201, 13.12, 4.507], [11.275, 12.925, 7.854], [5.01, 7.363, 13.097], [11.472, 5.315, 13.933], [10.172, 5.046, 9.903], [3.869, 12.683, 13.026], [6.476, 5.546, 9.962], [12.916, 8.236, 9.631], [14.531, 3.866, 2.523], [7.419, 7.332, 1.769], [9.048, 8.712, 9.146], [10.52, 14.363, 9.877], [13.437, 4.601, 8.842], [12.708, 2.648, 1.295], [5.476, 5.777, 5.258], [0.758, 9.825, 4.634], [9.563, 1.281, 2.067]], "Sb": [[3.316, 2.035, 3.984], [4.442, 11.253, 6.286], [7.734, 1.823, 14.111], [5.988, 12.821, 11.293], [7.314, 12.475, 8.464], [11.829, 9.788, 5.601], [1.336, 0.697, 14.53], [2.256, 6.478, 9.451], [6.07, 3.165, 5.848], [14.085, 0.929, 9.732], [6.261, 14.237, 2.95], [0.776, 4.502, 13.144], [9.322, 6.383, 5.295], [2.03, 3.14, 6.364], [9.553, 11.419, 6.433], [11.777, 9.665, 12.094], [14.296, 13.348, 5.65], [7.292, 2.889, 10.091]], "Se": [[10.893, 10.977, 14.22], [6.343, 2.038, 1.721], [8.553, 13.923, 13.947], [3.084, 10.482, 13.658], [14.025, 8.892, 13.263], [2.559, 3.111, 14.402], [8.619, 0.141, 8.294], [1.868, 8.541, 11.002], [2.551, 11.661, 9.03], [3.781, 8.049, 7.938], [7.748, 5.445, 3.429], [10.364, 7.431, 14.502], [11.009, 7.834, 8.084], [2.744, 6.832, 14.106], [4.512, 5.699, 11.318], [9.366, 3.371, 11.565], [11.744, 14.488, 5.895]], "Te": [[7.375, 8.715, 7.144], [13.312, 4.681, 4.692], [5.877, 9.976, 10.921], [1.376, 0.24, 7.673], [2.661, 5.82, 5.114], [1.015, 3.356, 9.984], [13.909, 5.902, 0.702], [13.312, 2.364, 13.29], [6.246, 5.349, 0.171], [4.896, 7.917, 2.906], [1.844, 14.053, 11.882], [1.269, 8.842, 2.181], [9.428, 11.042, 10.2], [8.471, 6.985, 11.089], [9.7, 9.429, 3.248], [5.645, 1.681, 12.099], [13.52, 11.347, 7.659], [8.507, 4.183, 7.029], [12.075, 0.305, 2.145], [2.373, 12.119, 4.561], [0.779, 1.0, 3.329], [5.138, 13.906, 6.91], [8.505, 0.618, 4.536], [3.894, 14.039, 0.714], [6.413, 11.068, 4.232], [6.599, 10.836, 0.203], [14.358, 12.469, 0.343], [4.298, 3.235, 8.072], [12.86, 12.138, 11.199], [13.201, 11.322, 3.645], [10.372, 3.978, 1.76], [12.51, 5.896, 11.156], [14.518, 6.927, 7.742], [11.736, 2.016, 8.698]]}}, "structure_as_vasp_had_left_it": {"cubic_cell_side_angstrom": 14.565, "positions_angstrom": {"Ge": [[7.958, 12.735, 1.425], [4.841, 10.536, 2.123], [3.89, 13.729, 9.465], [10.285, 11.919, 2.184], [0.652, 11.306, 12.554], [2.532, 4.345, 2.827], [13.486, 9.741, 1.025], [11.96, 13.184, 13.618], [11.329, 5.845, 3.509], [3.991, 5.893, 1.359], [5.883, 6.613, 7.687], [2.426, 11.308, 1.434], [3.594, 9.696, 9.813], [11.632, 7.979, 1.945], [10.203, 13.137, 4.515], [11.28, 12.94, 7.869], [5.007, 7.386, 13.082], [11.458, 5.306, 13.938], [10.172, 5.037, 9.883], [3.882, 12.681, 13.05], [6.468, 5.543, 9.946], [12.92, 8.238, 9.65], [14.53, 3.896, 2.515], [7.444, 7.371, 1.776], [9.048, 8.713, 9.147], [10.529, 14.376, 9.902], [13.452, 4.595, 8.853], [12.709, 2.649, 1.305], [5.479, 5.757, 5.243], [0.747, 9.795, 4.654], [9.549, 1.291, 2.046]], "Sb": [[3.313, 2.01, 3.989], [4.454, 11.254, 6.3], [7.732, 1.839, 14.1], [5.995, 12.84, 11.299], [7.315, 12.498, 8.474], [11.837, 9.79, 5.63], [1.322, 0.694, 14.551], [2.257, 6.472, 9.454], [6.075, 3.14, 5.858], [14.104, 0.922, 9.755], [6.25, 14.258, 2.942], [0.795, 4.509, 13.15], [9.337, 6.409, 5.322], [2.013, 3.153, 6.353], [9.549, 11.434, 6.447], [11.776, 9.667, 12.105], [14.304, 13.356, 5.645], [7.271, 2.876, 10.054]], "Se": [[10.903, 10.985, 14.243], [6.336, 2.057, 1.703], [8.564, 13.937, 13.95], [3.087, 10.477, 13.671], [14.027, 8.886, 13.276], [2.574, 3.102, 14.411], [8.634, 0.158, 8.304], [1.866, 8.541, 11.01], [2.549, 11.664, 9.013], [3.769, 8.055, 7.928], [7.757, 5.475, 3.452], [10.349, 7.434, 14.502], [11.018, 7.835, 8.09], [2.758, 6.823, 14.124], [4.508, 5.696, 11.318], [9.355, 3.346, 11.529], [11.751, 14.503, 5.902]], "Te": [[7.379, 8.722, 7.13], [13.342, 4.743, 4.696], [5.88, 9.985, 10.907], [1.374, 0.249, 7.675], [2.658, 5.814, 5.086], [1.035, 3.358, 10.01], [13.905, 5.913, 0.697], [13.324, 2.367, 13.3], [6.312, 5.388, 0.13], [4.906, 7.913, 2.91], [1.848, 14.05, 11.896], [1.27, 8.818, 2.197], [9.435, 11.039, 10.215], [8.467, 6.976, 11.085], [9.701, 9.424, 3.263], [5.638, 1.654, 12.086], [13.527, 11.354, 7.672], [8.513, 4.178, 7.041], [12.058, 0.291, 2.124], [2.366, 12.098, 4.571], [0.767, 0.98, 3.329], [5.15, 13.918, 6.909], [8.507, 0.636, 4.528], [3.871, 14.018, 0.756], [6.424, 11.098, 4.229], [6.604, 10.843, 0.195], [14.368, 12.468, 0.35], [4.281, 3.261, 8.071], [12.87, 12.143, 11.208], [13.203, 11.318, 3.652], [10.368, 3.99, 1.774], [12.509, 5.89, 11.167], [14.519, 6.933, 7.748], [11.755, 2.017, 8.711]]}}, "notes_on_the_results": {"why_null": "Values of youngs_modulus_gpa, bulk_modulus_gpa and shear_modulus_gpa that aren't known to be sound are left out."}, "run_times": ["melt and quench on a learned NEP in LAMMPS, and an anneal on PET-MAD-S 1.6, 6 runs (100 atoms): 738 to 1,165 s each on 4 vCPUs (AMD EPYC, Intel Xeon).", "r²SCAN+rVV10 relaxation in our DFT code, 6 runs (100 atoms): 103 to 1,007 s each on 8 vCPUs (AMD EPYC, Intel Xeon).", "r²SCAN optical spectrum and HSE06 levels in our DFT code, 6 runs (100 atoms): 118 to 244 s each on 16 vCPUs (AMD EPYC)."]}